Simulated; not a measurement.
{"formula": "Ni2Cu", "space_group": "Immm", "property": "electric field gradients and quadrupole couplings", "method": {"name": "r²SCAN", "program": "our DFT code", "known_error": "In our tests on 74 crystals, none a known magnet or with a U, 83 quadrupole couplings lay typically 10% from the measured ones, but small ones can be far off, and in four salts with nearly degenerate d orbitals Fe's Mössbauer splittings were mostly 1.6 to 3 times too large."}, "notes": ["The gradients are for atoms at rest. Vzz is the tensor's principal value of largest size. A coupling is the size of eQVzz/h, for the isotope's tabulated quadrupole moment Q (Stone, IAEA, INDC(NDS)-0833, 2021).", "The gradient at Ni is less sure than the known error says. In our repeats of gradients over 0.3 × 10²¹ V/m² that passed our other checks, our DFT code's and VASP's sizes differed by over a quarter at 17 of 48 sites of Ni and 12 of 44 of Ir, against 4% of all others.", "The gradients are those of the magnetic state, whose order, uneven filling of the orbitals or slight distortion can give a site a gradient or an asymmetry that the structure's symmetry forbids. Where it makes a site's atoms differ, the largest is given. An NQR line leaves out the hyperfine field of that order, which would split it.", "The remaining notes are on the crystal's structure and ground state.", "r²SCAN can give a metal moments that are too large, or that the real one lacks, and can choose the wrong order."], "caution": "Some of these results are doubtful; see the notes after them.", "structure": {"cell": {"a": 2.484, "b": 3.497, "c": 7.458}, "sites": [["Ni", "4i", 0, 0, 0.3312], ["Cu", "2a", 0, 0, 0]], "relaxed_in": "r²SCAN", "starting_structure": "a calculated one from the Alexandria database"}, "values": {"sites": {"Ni": {"Vzz_1e21_V_per_m2": -0.96, "asymmetry": 0.94, "isotope": "61Ni", "quadrupole_coupling_size_MHz": 3.76, "highest_NQR_line_MHz": 2.14}, "Cu": {"Vzz_1e21_V_per_m2": 0.1, "asymmetry": 0.88, "Vzz_axis": "along a (towards a neighbouring Cu)", "isotope": "63Cu", "quadrupole_coupling_size_MHz": 0.524, "highest_NQR_line_MHz": 0.294}}}, "ground_state": {"method": "r²SCAN", "program": "our DFT code", "energy_above_hull_meV_per_atom": 60, "magnetic_order": "ferromagnetic"}, "notes_on_the_results": {"notes": ["At Cu, a coarser mesh of k-points changes the gradient by 9%.", "By Löwdin's projections, Cu's d orbitals hold 9.75 electrons, and dxy + dx²−y² − (dxz + dyz)/2 − dz² is −0.02, with z along the axis of Vzz. These counts move charge from anions to cations, so they compare only between sites with like neighbours, and to about 0.03 electron. A positive imbalance makes Vzz more positive, but uneven p orbitals, which aren't counted, often outweigh it.", "At Ni, a coarser mesh of k-points may change the gradient by up to a quarter, or by 0.04 × 10²¹ V/m² where it is small.", "Where the asymmetry is near 1, Vzz's sign and axis say little.", "The remaining notes are on the crystal's structure and ground state.", "Another structure of this formula, one from Alexandria in space group P-3m1, lies 23 meV per atom below the crystal."]}, "run_times": {"this_property": ["Our DFT code, r²SCAN single point with electric field gradients, 2 runs (3 atoms, spin-polarised): 1.7 min (11,979 k-points) and 3.4 min (30,375 k-points) on 16 vCPUs (Intel Xeon).", "Our DFT code, r²SCAN single point (3 atoms, 7,680 k-points, spin-polarised): 78 s on 16 vCPUs (Intel Xeon).", "Together these used 1.7 vCPU-hours."]}}